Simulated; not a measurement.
{"formula": "Cr2P", "space_group": "P-62m", "property": "magnetocrystalline anisotropy and orbital moments", "method": {"name": "r²SCAN with spin–orbit coupling, in the projected form, by second variation, summed by tetrahedra, without the spins' canting", "program": "dft", "known_error": "On 20 ferromagnetic metals in our tests, given their measured structures and orders, it had the measured easy direction for 16 and the anisotropy constant within a factor of two for 10, but another order can reverse its sign. r²SCAN has no unique form for spins that can tilt. On 60 random magnets with small cells, in the DFT code but with smearing, older PAW data and coarser k-meshes, the spin–orbit part in its multicollinear form, which we trust less, differed from the projected form's by a median of 21%, and had the other sign for 6."}, "notes": ["These values belong to the calculated collinear order, which may well not be the real one, and another order would have others.", "The anisotropy field is 2K/M, the magnetic hardness is √(K/μ₀M²), and the bound on the energy product is for a coercivity as large as that field.", "The anisotropy is for 0 K, and includes the dipolar energy. We haven't tested the orbital moments against measurements.", "The remaining notes are on the crystal's structure and ground state.", "r²SCAN can give a metal moments that are too large, or that the real one lacks, and can choose the wrong order.", "r²SCAN's large moments on Cr made several metals' volumes over 5% too large in our tests."], "structure": {"cell": {"a": 6.232, "c": 3.53}, "sites": [["Cr", "3f", 0.3977, 0, 0], ["Cr", "3g", 0.7491, 0, 0.5], ["P", "1a", 0, 0, 0], ["P", "2d", "1/3", "2/3", 0.5]], "relaxed_in": "r²SCAN", "starting_structure": "a calculated one from the Alexandria database"}, "values": {"anisotropy_constant_MJ_per_m3": 0.51, "anisotropy_energy_meV_per_magnetic_atom": 0.062, "easy_axis": "c", "direction_is_clear_of_the_k_point_error": true, "anisotropy_field_T": 4.6, "magnetic_hardness_parameter": 2.87, "bound_on_the_energy_product_kJ_per_m3": 15, "spin_magnetisation_T": 0.28, "orbital_moments_μB": {"spins along c": {"Cr1": -0.011, "Cr2": -0.005}, "spins along a": {"Cr1": -0.013, "Cr2": -0.006}}}, "ground_state": {"method": "r²SCAN", "program": "dft", "energy_above_hull_meV_per_atom": 0, "magnetic_order": "ferrimagnetic"}, "notes_on_the_results": {"notes": ["In the calculated order, spins are parallel out to 2.71 Å, and opposed in all of the Cr1–Cr2 pairs at 2.80 Å and in all at 2.81 Å. An element's sites are numbered as they come in the structure. The real crystal's pattern can be another.", "Spin–orbit coupling is added to the collinear state by second variation. In r²SCAN the spin moments within atomic spheres are Cr1 3.06, Cr2 −2.12, P1 0.05, P2 −0.04 μB.", "The easy axis is c. Spins at right angles to it, along a, cost 0.062 meV per magnetic atom more, so K = 0.51 MJ/m³, to within about 0.02 from the k-points and how they are summed.", "In meV per magnetic atom, the energy along a less that along c is made of +0.075 from spin–orbit coupling in second variation with smearing, +0.003 from removing the smearing and −0.016 from the dipolar fields between the atoms (without a sample's shape). Half the change in each element's spin–orbit energy is Cr +0.073, P +0.002. That splits what two elements cause together equally between them, and would add up to the first part if second order were exact.", "Orbital moments are means over a site's atoms, projected on orthogonalised (Löwdin) atomic orbitals, in second variation, and positive where parallel to the atom's spin.", "The dipolar part is summed over the spin density of the run without spin–orbit coupling. It leaves out each atom's field on itself, taking an atom to be all the points that lie nearest to it. With touching spheres as the atoms, it would be −0.015 meV per magnetic atom, in place of −0.016.", "In its projected form, r²SCAN sees the spin density only along the direction that is being tested, so a tilt of the spins away from that direction has no exchange field. Symmetry lets the spins cant when they lie along some of these directions. The projected form leaves out the energy of that canting, which can exceed the whole anisotropy, and reverse its sign.", "The finest k-mesh has 3,168 points. The directions' energies are summed on it by tetrahedra, which have no smearing but converge more slowly with the k-mesh. The density, the spin and orbital moments and the elements' shares have a Gaussian smearing of 0.1 eV. The PAW data and the cutoff, of 528 eV, are the defaults of the DFT code."]}, "run_times": {"this_property": ["r²SCAN single point (9 atoms, 396 k-points, spin-polarised): 67 s on 4 vCPUs (Intel Xeon).", "NumPy and SciPy, dipolar sum over the spin density: 12 s on 4 vCPUs (Intel Xeon).", "r²SCAN single point with force-theorem magnetic anisotropy, continued from the converged state (9 atoms, 396 k-points, 3,168-point k-mesh for the non-self-consistent bands, spin-polarised): 8.0 min on 4 vCPUs (Intel Xeon).", "Together these used 37 vCPU-minutes."]}}